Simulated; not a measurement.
{"formula": "Pu2C2Cl", "space_group": "C2/c", "property": "magnetic ground state among collinear orders", "method": {"name": "r²SCAN", "program": "dft", "known_error": "On compounds of Ce, Yb and the actinides in our tests, it told rightly whether a magnet has a net moment or is an antiferromagnet in 29 of 41, and gave moments to 30 of 43 that have no magnetic order."}, "notes": ["The moments are spins alone, and a site's is that within a sphere whose radius is about 0.4 of its atom's shortest bond.", "The values with spin–orbit coupling rest on a further run, with no atom moved and the spins started along c. All the others leave it out. A small change in an actinide's spin doesn't show that the coupling matters little.", "A partly filled 5f shell has several states in r²SCAN, and a calculation can end in one that is up to 0.1 eV per atom above the lowest, with another gap and another ranking of the magnetic orders. In our tests, r²SCAN's volumes for metals with moments on plutonium ran from 6% too small to 10% too large.", "The moments on plutonium are the spins alone, without the orbital moment, which opposes the spin and is usually as large or larger. The real moments on plutonium, and their order, may be quite different, and in many such metals they vanish. With five 5f electrons plutonium's real moment is about 1 μB at most, and with six it is zero, so a larger spin here doesn't mean a larger real moment.", "The fillings of the 5f orbitals in these states weren't compared, so some of the difference between them may not be a coupling of the spins.", "DFT can miss strong correlation in the 5f bands of plutonium, so the real states at the Fermi level may be quite different.", "r²SCAN can give a metal moments that are too large, or that the real one lacks, and can choose the wrong order."], "caution": "Some of these results are doubtful; see the notes after them.", "values": {"magnetic_order": "antiferromagnetic", "kind_of_order_is_decided_in_this_method": true, "net_moment_μB_per_formula_unit": 0.0, "site_moments_μB": {"Pu": [4.3, -4.3], "C": [0.05, -0.05]}, "with_spin_orbit": {"sizes_of_spin_moments_μB": {"Pu": 4.08}}, "without_it_on_the_same_k_points": {"sizes_of_spin_moments_μB": {"Pu": 4.3}}, "list_of_orders": [{"order": "the ground state's order (spins opposed in none of the Pu–Pu pairs at 3.54 Å, all at 3.56 Å, all at 4.68 Å, all at 6.07 Å and all at 6.20 Å)", "energy_meV_per_magnetic_atom": -92}, {"order": "spins opposed in none of the Pu–Pu pairs at 3.54 Å, all at 3.56 Å, none at 4.68 Å, none at 6.07 Å and none at 6.20 Å", "energy_meV_per_magnetic_atom": -82}, {"order": "spins opposed in none of the Pu–Pu pairs at 3.54 Å, half at 3.56 Å, all at 4.68 Å, all at 6.07 Å and none at 6.20 Å", "energy_meV_per_magnetic_atom": -78}, {"order": "spins opposed in half of the Pu–Pu pairs at 3.54 Å, half at 3.56 Å, half at 4.68 Å, half at 6.07 Å and half at 6.20 Å", "energy_meV_per_magnetic_atom": -32}, {"order": "parallel spins", "energy_meV_per_magnetic_atom": 0}]}, "structure": {"cell": {"a": 14.67, "b": 3.951, "c": 6.351, "beta": 100.99}, "sites": [["Pu", "8f", 0.1482, 0.1813, 0.1495], ["C", "8f", 0.2205, 0.3683, 0.5282], ["Cl", "4e", 0, 0.7018, 0.25]], "relaxed_in": "r²SCAN", "starting_structure": "a calculated one from the Alexandria database"}, "ground_state": {"method": "r²SCAN", "program": "dft", "energy_above_hull_meV_per_atom": 0}, "notes_on_the_results": {"notes": ["By their coarse meshes of k-points, the list's energies can be several meV off.", "Spins are parallel out to 3.48 Å, and opposed in all of the Pu–Pu pairs at 3.61 Å and in all at 3.87 Å. The spins form alternating (100) layers, 2.9 to 4.3 Å apart. The pairs that Cl bridges at over 140° are Pu–Cl–Pu at 6.02 Å (163°) and 6.19 Å (178°), all opposed.", "This is the lowest state found from 11 collinear starts. The list's distances and energies, per Pu, are from rougher runs with fewer k-points, on the structure relaxed from parallel spins. With the two compared states relaxed and with the full k-points, this state lies 112 meV per Pu below parallel spins. The list leaves out further states, from −10.2 up."]}}